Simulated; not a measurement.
{"formula": "Ag2Au", "space_group": "Immm", "property": "relaxed structure and formation energy", "method": {"name": "r²SCAN", "program": "dft", "known_error": "On alloys and other crystals with few anions or none in our tests, it missed measured formation enthalpies by 0.05 eV per atom and volumes by 1.5% on average. Its competing phases and elements may have used one too. Put on one zero, their energies agreed within 0.13 meV per atom in nine of ten, but about one magnetic run in fifty ended in another state."}, "notes": ["A learned potential took the relaxation's first steps, and DFT finished it. No distortion of lower symmetry was looked for, except any that an order of spins or orbitals brings, so the crystal may be unstable against one.", "The values with spin–orbit coupling rest on a further run, with no atom moved. All the others leave it out.", "The hull is built from a list of measured and predicted phases of these elements, in the same method. Most of those were relaxed by a learned potential and then loosely by DFT, which in a few left the potential's cell as it was.", "In our tests the cohesive energies of 22 transition metals missed by 0.4 eV per atom on average, and a compound carries its elements' errors in proportion.", "The states at the Fermi level are averaged over about 0.1 eV.", "The formation energy is relative to fcc Ag and fcc Au.", "Our list of phases has no other structure of this formula, so none was compared."], "values": {"formation_energy_eV_per_atom": -0.066, "energy_above_hull_meV_per_atom": 0, "cohesive_energy_eV_per_atom": 3.12, "band_gap_eV": 0.0, "states_at_fermi_level_per_eV_per_atom": 0.24, "unenhanced_sommerfeld_coefficient_mJ_per_K2_per_mol_of_atoms": 0.57, "density_g_per_cm3": 13.17, "volume_Å3_per_atom": 17.35, "magnetic_order": "none", "formation_energy_with_spin_orbit_eV_per_atom": -0.064, "band_gap_with_spin_orbit_eV": 0.0, "states_at_fermi_level_with_spin_orbit_per_eV_per_atom": 0.24, "dimensions_of_bonding": 3, "is_polar": false, "nearest_neighbours_Å": {"Ag–Ag": 2.88, "Au–Au": 2.88}, "neighbours": {"Ag": "7 Ag (2 at 2.88, 1 at 2.90 and 4 at 2.91 Å) and 5 Au (1 at 2.90 and 4 at 2.91 Å) [cuboctahedron]", "Au": "2 Au at 2.88 Å and 10 Ag (2 at 2.90 and 8 at 2.91 Å) [cuboctahedron]"}, "lowest_mixture_of_other_formulas": [{"formula": "Ag3Au", "space_group": "Pm-3m", "share_of_atoms": 0.533, "formation_energy_eV_per_atom": -0.059, "structure_is_from": "the Materials Project"}, {"formula": "Ag4Au3", "space_group": "Immm", "share_of_atoms": 0.467, "formation_energy_eV_per_atom": -0.074, "structure_is_from": "Alexandria"}], "energy_above_that_mixture_meV_per_atom": 0}, "structure": {"cell": {"a": 2.883, "b": 4.149, "c": 8.702}, "sites": [["Ag", "4i", 0, 0, 0.3332], ["Au", "2a", 0, 0, 0]], "relaxed_in": "r²SCAN", "before_relaxation": {"source": "a calculated one from the Alexandria database", "space_group": "Immm", "cell": {"a": 2.921, "b": 4.159, "c": 8.845}, "sites": [["Ag", "4i", 0, 0, 0.3331], ["Au", "2a", 0, 0, 0]]}}, "notes_on_the_results": {"notes": ["The relaxed crystal is itself among the listed phases, one from Alexandria.", "No lower state came from starting with parallel spins."]}, "run_times": {"relaxation_and_ground_state": ["The learned potential PET-MAD, first guess at the structure, which DFT may not use (3 atoms): 13 s on 4 vCPUs (AMD EPYC).", "r²SCAN single point, 4 runs (3 atoms): from 6 s (160 k-points, spin-polarised) to 9 s (576 k-points, spin-polarised, light settings) on 4 vCPUs, summing to 29 s.", "r²SCAN relaxation (3 atoms, 648 k-points, 6 steps): 6 s on 4 vCPUs (AMD EPYC).", "r²SCAN relaxation (3 atoms, 4,320 k-points, 7 steps): 12 s on 16 vCPUs (AMD EPYC).", "r²SCAN single point with band energies (3 atoms, 960 k-points, bands at 598 k-points): 9 s on 4 vCPUs (AMD EPYC).", "r²SCAN single point with density of states (3 atoms, 3,087 k-points): 19 s on 4 vCPUs (AMD EPYC).", "r²SCAN+SOC single point with density of states (3 atoms, 3,087 k-points): 17 s on 16 vCPUs (AMD EPYC).", "Together these used 13 vCPU-minutes."]}}